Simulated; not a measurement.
{"formula": "Ca3Ag2Au4", "space_group": "C2/m", "property": "optical response and colour of a metal", "method": {"name": "r²SCAN", "program": "dft", "known_error": "In our tests on 21 metals, its reflectance near 633 nm missed the measured one by 4 percentage points in the median, but by 19 to 28 in copper, TiN and AuAl₂, and in an earlier test by 38 in VN."}, "notes": ["The spectrum is that of independent particles, without local fields or spin–orbit coupling. The free electrons' damping isn't calculated, but taken as 0.1 eV. The transitions between bands are smeared by 0.1 eV, and their lifetimes, which would smooth peaks and dips, are left out.", "r²SCAN puts the filled d bands of Ag and Au too high, so any transitions from them begin too low, in a true metal by some tenths of an eV.", "The lowest plasmon is taken as the first energy at which ε₁ rises through zero with an ε₂ under 2, or under 5 if that zero is sharp. The strongest peak of energy loss can lie far higher. Over 8 eV ε₁ often grazes zero, so the plasmon can be many eV wide, and another zero could have counted. Its energy hasn't been tested against measurement."], "values": {"unscreened_plasma_energy_of_free_electrons_eV": 4.99, "least_unscreened_plasma_energy_over_polarisations_eV": 4.09, "polarisation_of_plasmon_and_onset": "in the direction in which the crystal conducts best", "lowest_plasmon_eV": 8.4, "interband_onset_eV": null, "reflectance_percent": {"450 nm": 58, "550 nm": 62, "633 nm": 58, "650 nm": 57}, "permittivity_at_633_nm": {"ε1": -6.0, "ε2": 12}, "dip_in_reflectance": {"wavelength_nm": 750, "reflectance_percent": 53}, "interband_ε2": {"0.5 eV": 47, "0.75 eV": 21, "1 eV": 11, "1.25 eV": 14, "1.5 eV": 15, "2 eV": 12, "3 eV": 5.4, "5 eV": 4.5}, "plasmonic_quality_−ε1/ε2_at_633_nm": 0.5, "colour_CIELAB": {"L*": 82, "a*": -3, "b*": 3, "C*": 4}, "sunlight_absorbed_by_an_opaque_piece_percent": 37, "daylight_through_a_10_nm_film_percent": 34, "width_of_hyperbolic_range_eV": 0.0, "absorption_of_a_small_sphere_in_water_um2_per_um3": {"400 to 700 nm": 31, "700 to 1350 nm": 8.9}, "mean_interband_ε2_from_800_to_2500_nm": 18}, "structure": {"cell": {"a": 10.848, "b": 4.677, "c": 8.906, "beta": 115.15}, "sites": [["Ca", "2a", 0, 0, 0], ["Ca", "4i", 0.3509, 0, 0.3148], ["Ag", "4i", 0.3508, 0, 0.6847], ["Au", "4i", 0.0737, 0, 0.4063], ["Au", "4i", 0.2793, 0, 0.941]], "relaxed_in": "r²SCAN", "starting_structure": "a calculated one from the Alexandria database"}, "ground_state": {"method": "r²SCAN", "program": "dft", "energy_above_hull_meV_per_atom": 31, "magnetic_order": "none"}, "notes_on_the_results": {"notes": ["A reflectance is a flat surface's at normal incidence, and the colour is that of its mirror reflection in daylight. They and ε are means over polarisations. The film is free-standing, and the sunlight is AM1.5G. The sphere is far smaller than the wavelength, and a value for a range is a mean over photon energy. The dip is the lowest clear local minimum from 390 to 750 nm, and its place is only rough.", "The crystal is so anisotropic that the film is calculated from the whole tensor of ε, and not from its mean. The film's value is the daylight that passes through flat grains which are much wider than the wavelength, averaged over all their orientations, for unpolarised light that falls face on. A single crystal 10 nm thick would pass 30 to 38%, depending on its orientation. A film whose grains are far smaller than its thickness would pass 34%, by Bruggeman's effective medium. We haven't tested either model of the grains against a measured film, and grains of a size between them can give a value outside both.", "The free electrons' plasma energy is 4.99 eV (5.6 along b, 5.2 at 32° from c and 4.1 at 58° from a). The plasmon is given for light polarised in the direction in which the crystal conducts best. That polarisation's ε₁ first rises through zero at 3.35 eV, but with an ε₂ of 3.4 that is too damped to count as a plasmon. With such a loss a zero counts only if its width is under a fifth of its energy, and this one's width is 0.82 eV. The lowest zero that is sharp, or has little loss, is the plasmon at 8.40 eV.", "Up to 8 eV, the mean ε₂ of the transitions between bands has local peaks of 15 at 1.4 eV and 6.9 at 4.2 eV. For light polarised in the direction in which the crystal conducts best, the ε₂ of the transitions between bands is already over 1 at 0.3 eV, the lowest energy that is looked at, so no onset is given. A clear window, in which it stays under 1 just above the plasmon, is looked for only where the plasmon lies under 5 eV.", "At 633 nm, by axis, ε is −16 + 13i at 25° from c, −10 + 15i along b and 7.9 + 8.7i at 50° from a. Depending on the polarisation, the reflectance runs from 34 to 75%, a contrast of 41 points.", "Between 0.5 and 5 eV, a small sphere of it in water absorbs with its most prominent peak at 3.06 eV, where its cross-section for each volume is 75 μm² per μm³ and ε is −2.5 + 3.1i for the polarisation that absorbs most. The sphere's plasmon needs ε₁ near −3.5 and a small ε₂.", "From 4.34 eV to 5.95 eV, ε₁ is negative for one polarisation and positive for another, and that is the widest of several such stretches. But to count as hyperbolic it has to be larger in size than ε₂ in both, and no such range is 0.05 eV wide. Within that stretch it comes nearest at 5.20 eV, where ε is −1.5 + 4.3i at 22° from c and 0.84 + 4.2i at 47° from a."]}, "run_times": {"this_property": ["r²SCAN single point with independent-particle optics (9 atoms, 288 k-points, 147 bands, k·p interpolation between the k-points): 3.3 min on 4 vCPUs (Intel Xeon)."]}}